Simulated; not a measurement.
{"formula": "CoFe3Sb2(PO4)6", "space_group": "R3", "property": "effective masses", "method": {"name": "r²SCAN+U without spin–orbit coupling or phonons, as the bare bands' conductivity masses, averaged over each edge's carriers at 300 K", "program": "The DFT code and BoltzTraP2 26.3.1"}, "notes": ["A carrier's mass is the harmonic mean over directions.", "The distance to the next band is the least at one k-point, among the states within 0.1 eV of the edge.", "A density-of-states mass is that of one band with both spins which would hold as many carriers.", "Spin–orbit coupling on its heavy atoms can change the masses markedly.", "The moments are held in their order, which a real crystal may have lost at 300 K. Another order, even of nearly the same energy, can halve or double a heavy mass.", "Values are capped at 50 mₑ. A heavier mass is only rough, and the interpolation's noise can make it far too light.", "These masses can depend strongly on the U, and with the same U two codes differed by a quarter in one of our tests. Real carriers in such a crystal may hop as small polarons, which are left out.", "Coordinates of k are in the reciprocal axes of the conventional cell.", "The remaining notes are on the crystal's structure and ground state.", "In our tests on oxides, the gap in r²SCAN with a U missed measured ones by 0.5 eV on average, and was about as often too wide as too narrow.", "r²SCAN+U can choose the wrong magnetic order, or give one to a crystal that really has none."], "caution": "Some of these results are doubtful; see the notes after them.", "values": {"electron_mass_mₑ": "over 50", "electron_masses_by_direction_mₑ": {"in the ab plane": "over 50", "along c": "over 50"}, "electron_density_of_states_mass_mₑ": 21, "effective_density_of_conduction_states_at_300_K_per_cm3": 2.5e+21, "conduction_bottom_at": "zone-boundary point k = (0, 0.5, 1)", "distance_to_the_next_conduction_band_of_its_spin_eV": 0.0, "distance_to_the_conduction_bottom_of_the_other_spin_eV": 1.19, "hole_mass_mₑ": 5.5, "hole_masses_by_direction_mₑ": {"in the ab plane": 5.3, "along c": 5.9}, "hole_density_of_states_mass_mₑ": 5.6, "effective_density_of_valence_states_at_300_K_per_cm3": 3.3e+20, "valence_top_at": "Γ", "distance_to_the_next_valence_band_of_its_spin_eV": 0.03, "distance_to_the_valence_top_of_the_other_spin_eV": 0.01}, "structure": {"cell": {"a": 8.559, "c": 22.324}, "sites": [["Co", "3a", 0, 0, 0.0129], ["Fe", "3a", 0, 0, 0.207], ["Fe", "3a", 0, 0, 0.5097], ["Fe", "3a", 0, 0, 0.7075], ["Sb", "3a", 0, 0, 0.3716], ["Sb", "3a", 0, 0, 0.8775], ["P", "9b", 0.0016, 0.2906, 0.1025], ["P", "9b", -0.0008, 0.7081, 0.6033], ["O", "9b", 0.0422, 0.2174, 0.0453], ["O", "9b", 0.0221, 0.8137, 0.5457], ["O", "9b", -0.0047, 0.816, 0.2652], ["O", "9b", 0.0377, 0.1989, 0.7649], ["O", "9b", 0.149, 0.6894, 0.3261], ["O", "9b", 0.1338, 0.4747, 0.8261], ["O", "9b", 0.1653, 0.4937, 0.1038], ["O", "9b", 0.1864, 0.7091, 0.6074]], "relaxed_in": "r²SCAN+U (U = 2.3 eV on Co and 2.5 eV on Fe)", "starting_structure": "a calculated one from the Materials Project"}, "ground_state": {"method": "r²SCAN+U", "program": "dft", "energy_above_hull_meV_per_atom": 73, "magnetic_order": "ferrimagnetic", "kind_of_order_is_decided_in_this_method": false}, "notes_on_the_results": {"notes": ["The conduction band comes within 0.02 eV of its bottom at Γ too.", "Electrons, whose edge lies at the zone-boundary point k = (0, 0.5, 1): 180 mₑ in the ab plane and 120 along c, with a harmonic mean of 160. Their band comes within 0.02 eV of that edge at Γ, where the gap counts as direct. Their density-of-states mass, that of one band with both spins which would hold as many carriers as all their valleys do, is 21.3 mₑ. At the edge's own wavevector, the next band of its spin lies 0.03 eV higher. Among the states within 0.1 eV of the edge, that vertical distance falls to zero. The other spin's edge lies about 1.19 eV higher.", "The gap of these bands, 1.53 eV, is well under HSE06's, 2.74, but HSE06 can overstate the gaps of such compounds, so either may be the nearer.", "The remaining notes are on the crystal's structure and ground state.", "The crystal's relaxation moved far from the starting structure."], "on_the_method": {"known_error": "We have no test on magnets or on bands as narrow as its electrons' and holes', whose masses depend strongly on the functional and the U, and whose real carriers often hop as small polarons."}}, "run_times": {"this_property": ["r²SCAN+U single point with band energies, 6 runs (36 atoms, 98 k-points, spin-polarised): from 33 s (bands at 1 k-point) to 6.8 min (bands at 320 k-points) on 16 vCPUs (AMD EPYC), summing to 19 min.", "BoltzTraP2, band interpolation and Boltzmann transport (36 atoms, 17 bands, 197 irreducible k-points): 5 s on 4 vCPUs (AMD EPYC).", "Together these used 5.0 vCPU-hours."]}}